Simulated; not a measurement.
{"material": "amorphous Hf₂Y₂O₇ on AlGaAs₂", "family": "amorphous insulators on silicon, germanium and other cubic channels", "design": {"channel": "AlGaAs2", "host": "Hf", "guest": "Y", "share": 0.5, "nitrogen": 0}, "what": "one cell of amorphous Hf₂Y₂O₇", "formula": "Hf18Y18O63", "method": "Quenched from the melt with the learned potential PET-MAD, which also gave the vibrations, and relaxed with its cell in r²SCAN (our DFT code). The gap with vibrations is from one snapshot, so its difference from the gap at rest is noisy. A gap is at Γ. It passes over one filled level for every 20 anions, and up to as many empty ones that are spread over fewer than ten atoms. The optical permittivity is from r²SCAN in VASP.", "check_against_measurements": {"summary": "This method failed its check, against internal photoemission from one group on 12 channels and photoemission from seven groups on silicon. Between channels, a change in the insulator's conduction edge over the channel's valence edge was 0.68 eV off (root mean square), where 0.5 was allowed and predicting no change gives 0.70. A change of insulator was 0.69 eV off for electrons, against 0.64, and 0.87 for holes, against 0.92. Without silica, both were about twice as far off as predicting no change. Against internal photoemission, the conduction edges of insulators other than silica lay 0.5 eV too low on silicon, on average, and 0.5 eV too high on germanium. Barriers for holes were 0.7 eV too high on average, and Al₂O₃'s and HfO₂'s on silicon 0.9 to 2.3 eV too high. Nine of the alloy channels weren't compared, SiGe among them. The channel's gap, which the barrier for electrons subtracts, is unchecked, as are the density, the permittivity and the bonds.", "properties": {}}, "caveats": ["By our own rule, a cell is partly crystallised if its cations' strongest Bragg peak is over half a perfect crystal's. Glassy ones have 0.15 to 0.4 of it, and some lie between.", "The hybrid's gaps of these glasses can miss those of real films by about 2 eV either way. Silica's is 9.9 eV against a measured 8.9 (Afanas'ev and Stesmans, 2000)."], "quench_ps": 14.1, "partly_crystallised": false, "density_g_cm3": 7.103, "optical_permittivity_zz": 3.992, "gap_ev": {"r2scan": 4.504, "hse06": 5.541, "dielectric_dependent_pbe0": 6.298, "dielectric_dependent_pbe0_with_vibrations": 6.254}, "cations": {"Hf": {"anions_around": 6.222, "median_bond_angstrom": 2.11}, "Y": {"anions_around": 6.833, "median_bond_angstrom": 2.317}}, "largest_force_left_ev_angstrom": 0.023, "structure_from_learned_potential": {"lattice_angstrom": [[11.108, 0.0, 0.0], [0.0, 11.108, 0.0], [0.0, 0.0, 11.108]], "sites_fractional": [["Hf", 0.2697, 0.5017, 0.2745], ["O", 0.8434, 0.54, 0.6213], ["O", 0.0125, 0.2133, 0.7897], ["Y", 0.2307, 0.2524, 0.0999], ["Hf", 0.2776, 0.8282, 0.6814], ["Y", 0.8211, 0.1332, 0.7037], ["Y", 0.51, 0.4766, 0.4829], ["Hf", 0.2199, 0.5584, 0.6061], ["O", 0.8228, 0.313, 0.5704], ["O", 0.1726, 0.0825, 0.0132], ["O", 0.5979, 0.8085, 0.6012], ["Y", 0.1113, 0.0761, 0.6718], ["O", 0.655, 0.5163, 0.8493], ["O", 0.246, 0.3364, 0.9084], ["O", 0.9709, 0.9514, 0.0647], ["Y", 0.8147, 0.0022, 0.1846], ["Y", 0.827, 0.8677, 0.8782], ["O", 0.375, 0.6507, 0.3297], ["Hf", 0.026, 0.6347, 0.074], ["Y", 0.6378, 0.1574, 0.9558], ["O", 0.6675, 0.0974, 0.5722], ["O", 0.0558, 0.153, 0.217], ["O", 0.4544, 0.8938, 0.0915], ["O", 0.399, 0.5175, 0.8095], ["Y", 0.239, 0.2934, 0.4792], ["Hf", 0.4807, 0.7656, 0.4573], ["O", 0.698, 0.0144, 0.8147], ["O", 0.6145, 0.6579, 0.4094], ["Y", 0.3355, 0.9799, 0.935], ["Hf", 0.7443, 0.6986, 0.5735], ["Hf", 0.3296, 0.7724, 0.1782], ["O", 0.1091, 0.5414, 0.9326], ["O", 0.2079, 0.6276, 0.1452], ["O", 0.2183, 0.8585, 0.0651], ["Hf", 0.9924, 0.1096, 0.9564], ["Hf", 0.6825, 0.2329, 0.453], ["O", 0.6359, 0.3878, 0.3603], ["Hf", 0.4799, 0.0444, 0.2114], ["O", 0.5829, 0.3324, 0.5979], ["O", 0.893, 0.4819, 0.3542], ["Hf", 0.9671, 0.4527, 0.5089], ["O", 0.1932, 0.8438, 0.3011], ["O", 0.6345, 0.0442, 0.1234], ["O", 0.6468, 0.7736, 0.9069], ["O", 0.3929, 0.9262, 0.5517], ["Y", 0.5475, 0.9915, 0.6904], ["Y", 0.3044, 0.5326, 0.9741], ["O", 0.0466, 0.6286, 0.5477], ["O", 0.7267, 0.8186, 0.1777], ["O", 0.3794, 0.374, 0.3545], ["O", 0.9823, 0.9571, 0.3152], ["O", 0.9019, 0.5042, 0.1044], ["Y", 0.525, 0.3326, 0.2056], ["O", 0.1826, 0.6865, 0.7359], ["O", 0.7191, 0.2745, 0.811], ["Y", 0.5272, 0.6594, 0.7797], ["Hf", 0.9873, 0.1205, 0.4023], ["O", 0.1764, 0.489, 0.437], ["O", 0.2122, 0.9564, 0.7844], ["O", 0.3428, 0.4239, 0.594], ["O", 0.1396, 0.3925, 0.2134], ["O", 0.4608, 0.1198, 0.8328], ["O", 0.3617, 0.4221, 0.1277], ["O", 0.9748, 0.7059, 0.2303], ["O", 0.4357, 0.8853, 0.3245], ["O", 0.3698, 0.6794, 0.5776], ["Y", 0.0268, 0.7778, 0.4105], ["O", 0.0362, 0.2959, 0.437], ["Hf", 0.0618, 0.3733, 0.8611], ["Hf", 0.2732, 0.9626, 0.4157], ["O", 0.0256, 0.288, 0.0183], ["Hf", 0.7538, 0.4693, 0.9884], ["O", 0.258, 0.2075, 0.6561], ["Hf", 0.1179, 0.9757, 0.1711], ["O", 0.6166, 0.5674, 0.6287], ["O", 0.8361, 0.7474, 0.4327], ["O", 0.4214, 0.8425, 0.7955], ["Y", 0.7881, 0.6371, 0.269], ["O", 0.4323, 0.1776, 0.0964], ["O", 0.8917, 0.4567, 0.8504], ["Y", 0.3833, 0.3085, 0.7589], ["O", 0.1716, 0.103, 0.4592], ["O", 0.4317, 0.6701, 0.0595], ["O", 0.9411, 0.7167, 0.942], ["O", 0.2868, 0.0553, 0.2481], ["O", 0.5486, 0.1603, 0.3343], ["O", 0.8405, 0.7662, 0.7102], ["O", 0.0932, 0.4456, 0.6842], ["Hf", 0.5959, 0.757, 0.0695], ["O", 0.9515, 0.0036, 0.8128], ["O", 0.6688, 0.3332, 0.064], ["Hf", 0.7183, 0.417, 0.6985], ["O", 0.9456, 0.0648, 0.5634], ["O", 0.6726, 0.5911, 0.1026], ["Y", 0.9566, 0.3377, 0.2157], ["O", 0.1612, 0.8792, 0.5415], ["O", 0.8286, 0.1267, 0.0215], ["Y", 0.9813, 0.6293, 0.7606], ["O", 0.8226, 0.1736, 0.3332]]}, "structure_after_r2scan": {"lattice_angstrom": [[10.986, -0.154, -0.044], [-0.154, 11.286, -0.094], [-0.044, -0.094, 10.979]], "sites_fractional": [["Hf", 0.2695, 0.5015, 0.276], ["O", 0.8473, 0.5409, 0.6174], ["O", 0.0105, 0.2136, 0.7887], ["Y", 0.2275, 0.2558, 0.0975], ["Hf", 0.2767, 0.8302, 0.6827], ["Y", 0.8217, 0.1353, 0.7045], ["Y", 0.5154, 0.4741, 0.4818], ["Hf", 0.2352, 0.5542, 0.6243], ["O", 0.8249, 0.3132, 0.5728], ["O", 0.172, 0.082, 0.0124], ["O", 0.601, 0.804, 0.6051], ["Y", 0.1109, 0.0729, 0.6728], ["O", 0.6328, 0.5046, 0.8508], ["O", 0.2463, 0.3404, 0.9039], ["O", 0.9631, 0.9532, 0.0591], ["Y", 0.8134, 0.0049, 0.1868], ["Y", 0.8342, 0.8666, 0.8802], ["O", 0.3749, 0.6551, 0.327], ["Hf", 0.0232, 0.6311, 0.0748], ["Y", 0.6399, 0.1571, 0.9569], ["O", 0.6657, 0.0976, 0.5724], ["O", 0.0536, 0.1512, 0.2125], ["O", 0.4547, 0.8916, 0.0898], ["O", 0.3671, 0.5394, 0.7889], ["Y", 0.2403, 0.2942, 0.4784], ["Hf", 0.4816, 0.7645, 0.4544], ["O", 0.7024, 0.014, 0.8202], ["O", 0.6142, 0.654, 0.4104], ["Y", 0.3377, 0.9836, 0.9376], ["Hf", 0.7469, 0.6961, 0.5747], ["Hf", 0.3274, 0.7735, 0.1761], ["O", 0.105, 0.5405, 0.9305], ["O", 0.2061, 0.6246, 0.1453], ["O", 0.2135, 0.8568, 0.0643], ["Hf", 0.992, 0.1134, 0.9591], ["Hf", 0.6829, 0.2332, 0.4559], ["O", 0.6404, 0.3849, 0.3591], ["Hf", 0.4783, 0.0437, 0.2121], ["O", 0.5849, 0.3312, 0.5966], ["O", 0.8975, 0.4823, 0.3513], ["Hf", 0.9759, 0.4564, 0.5065], ["O", 0.1931, 0.8436, 0.302], ["O", 0.6341, 0.0461, 0.1248], ["O", 0.6505, 0.7696, 0.9037], ["O", 0.3961, 0.9229, 0.5524], ["Y", 0.55, 0.9874, 0.6937], ["Y", 0.3013, 0.5332, 0.9727], ["O", 0.0561, 0.6293, 0.548], ["O", 0.7247, 0.8201, 0.18], ["O", 0.38, 0.3751, 0.3519], ["O", 0.9839, 0.9574, 0.3144], ["O", 0.897, 0.5011, 0.1032], ["Y", 0.5216, 0.328, 0.2063], ["O", 0.1823, 0.6916, 0.7413], ["O", 0.7179, 0.2741, 0.8117], ["Y", 0.5228, 0.6631, 0.774], ["Hf", 0.9896, 0.1219, 0.4006], ["O", 0.1857, 0.4877, 0.445], ["O", 0.2149, 0.9583, 0.7847], ["O", 0.3522, 0.4174, 0.5952], ["O", 0.1372, 0.3914, 0.2161], ["O", 0.4634, 0.1187, 0.8313], ["O", 0.3628, 0.4235, 0.1263], ["O", 0.9744, 0.7065, 0.2299], ["O", 0.4374, 0.8864, 0.3241], ["O", 0.3723, 0.6817, 0.5782], ["Y", 0.029, 0.7771, 0.4151], ["O", 0.0375, 0.2968, 0.4354], ["Hf", 0.0578, 0.374, 0.8581], ["Hf", 0.2746, 0.9638, 0.4173], ["O", 0.031, 0.2905, 0.0179], ["Hf", 0.7441, 0.4691, 0.987], ["O", 0.2601, 0.206, 0.6572], ["Hf", 0.1151, 0.9735, 0.1696], ["O", 0.6209, 0.5652, 0.6318], ["O", 0.8373, 0.7471, 0.433], ["O", 0.4231, 0.8458, 0.7975], ["Y", 0.7876, 0.6348, 0.269], ["O", 0.4294, 0.1724, 0.0947], ["O", 0.8822, 0.4559, 0.8448], ["Y", 0.389, 0.3032, 0.7579], ["O", 0.1736, 0.1035, 0.4575], ["O", 0.4283, 0.671, 0.0545], ["O", 0.9402, 0.7139, 0.9442], ["O", 0.2853, 0.0507, 0.2475], ["O", 0.5432, 0.1606, 0.3382], ["O", 0.8488, 0.7657, 0.7101], ["O", 0.093, 0.4453, 0.685], ["Hf", 0.5959, 0.7561, 0.0674], ["O", 0.9533, 0.0068, 0.8119], ["O", 0.6657, 0.3337, 0.066], ["Hf", 0.7231, 0.4171, 0.7007], ["O", 0.9439, 0.0676, 0.5616], ["O", 0.6693, 0.5931, 0.1001], ["Y", 0.9491, 0.3331, 0.2129], ["O", 0.1595, 0.8859, 0.5443], ["O", 0.8322, 0.1389, 0.0322], ["Y", 0.9848, 0.6295, 0.7602], ["O", 0.8221, 0.1727, 0.3333]]}, "run_times": ["r²SCAN and HSE06 on the channel's crystal in our DFT code (8 atoms): 41 s on 16 vCPUs (AMD EPYC).", "melt, quench and vibrations of the glass with PET-MAD, 6 runs (99 atoms): 831 to 927 s each on 4 vCPUs (Intel Xeon).", "r²SCAN relaxation of the glass in our DFT code, 6 runs (99 atoms): 112 to 301 s each on 16 vCPUs (AMD EPYC, Intel Xeon).", "levels of the glass in our DFT code, once with HSE06 and twice with dielectric-dependent PBE0, 6 runs (99 atoms): 342 to 863 s each on 16 vCPUs (AMD EPYC, Intel Xeon).", "melt and quench of the insulator on the channel with PET-MAD, 10 runs (221 atoms): 509 to 1,743 s each on 16 vCPUs (AMD EPYC, Intel Xeon).", "r²SCAN relaxation of the stack in our DFT code, 10 runs (221 atoms): 185 to 621 s each on 16 vCPUs (AMD EPYC, Intel Xeon)."]}